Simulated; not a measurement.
{"formula": "Ni2O3", "space_group": "Ia-3", "property": "relaxed structure and formation energy", "method": {"name": "r²SCAN+U (U = 2.4 eV on Ni)", "program": "dft", "known_error": "On oxides and halides with a U in our tests, it missed measured formation enthalpies by 0.03 eV per atom and volumes by 1% on average. Its competing phases and elements may have used any of our builds. Put on one zero, their energies agreed within 0.13 meV per atom in nine of ten, but about one magnetic run in fifty ended in another state."}, "notes": ["A learned potential took the relaxation's first steps, and DFT finished it. No distortion of lower symmetry was looked for, except any that an order of spins or orbitals brings, so the crystal may be unstable against one.", "The hull is built from a list of measured and predicted phases of these elements, in the same method. Most of those were relaxed by a learned potential and then loosely by DFT, which in a few left the potential's cell as it was.", "The energies of the metals with a U, and of O₂, F₂ and Cl₂, each have a shift that is fitted to measured formation enthalpies.", "The states at the Fermi level are averaged over about 0.1 eV.", "A label such as Ni1 counts that element's sites, in the structure's order.", "The formation energy is relative to Ni's fitted energy and O₂'s fitted energy.", "r²SCAN+U can choose the wrong magnetic order, or give one to a crystal that really has none."], "caution": "Some of these results are doubtful; see the notes after them.", "values": {"formation_energy_eV_per_atom": -0.918, "energy_above_hull_meV_per_atom": 81, "band_gap_eV": 0.0, "states_at_fermi_level_per_eV_per_atom": 0.28, "unenhanced_sommerfeld_coefficient_mJ_per_K2_per_mol_of_atoms": 0.65, "density_g_per_cm3": 5.81, "volume_Å3_per_atom": 9.45, "magnetic_order": "ferromagnetic", "kind_of_order_is_decided_in_this_method": true, "net_moment_μB_per_formula_unit": 2.0, "dimensions_of_bonding": 3, "is_polar": false, "nearest_neighbours_Å": {"Ni–O": 1.87}, "neighbours": {"Ni1": "6 O at 1.95 Å [NiO₆ octahedron, angles 83 to 97°]", "Ni2": "6 O (2 at 1.87, 2 at 1.94 and 2 at 2.08 Å)", "O": "4 Ni at 1.87 to 2.08 Å"}, "shortest_distances_of_other_pairs_Å": {"Ni–Ni": 2.99}, "lowest_mixture_of_other_formulas": [{"formula": "Ni7O8", "space_group": "Fm-3m", "share_of_atoms": 0.857, "formation_energy_eV_per_atom": -1.166, "structure_is_from": "our own calculations"}, {"formula": "O2", "share_of_atoms": 0.143}], "energy_above_that_mixture_meV_per_atom": 81}, "measured": ["Measured on Ni2O3 (phase not stated): density 4.8 g/cm³.", "Measured on Ni2O3 (phase not stated): density 4.83 g/cm³.", "Measured on Ni2O3 (phase not stated): formation enthalpy -1.015 eV/atom.", "Measured on Ni2O3 (phase not stated): formation enthalpy -489.5 kJ/mol, or -1.015 eV/atom.", "Measured on Ni2O3 (phase not stated): formation enthalpy -489.5 kJ/mol."], "structure": {"cell": {"a": 9.108}, "sites": [["Ni", "8a", 0, 0, 0], ["Ni", "24d", 0.2865, 0, 0.25], ["O", "48e", 0.0886, 0.1341, 0.6414]], "relaxed_in": "r²SCAN+U (U = 2.4 eV on Ni)", "before_relaxation": {"source": "a guess, made by putting other elements into another crystal's structure, and relaxing or resizing it with learned potentials", "space_group": "Ia-3", "cell": {"a": 9.043}, "sites": [["Ni", "8a", 0, 0, 0], ["Ni", "24d", 0.2864, 0, 0.25], ["O", "48e", 0.0888, 0.1342, 0.6411]]}}, "notes_on_the_results": {"notes": ["Through its 6 O, each Ni shares edges with 6 Ni, and corners with 6 Ni (Ni–O–Ni 123 to 130°).", "Another structure of this formula, one built by analogy with a form of Fe₂O₃, in space group R-3c, lies 25 meV per atom below the crystal. That structure has a formation energy of −0.943 eV per atom and 9.1 Å³ per atom, and is listed with 10 atoms in its primitive cell. On its own mesh of k-points, that structure's gap is zero in r²SCAN+U (a full calculation may find another magnetic order, and a gap that differs by about 1 eV).", "The relaxed crystal is itself among the listed phases, one built by analogy.", "The Ni ions lie on a symmetry axis and, by a rough count from the net moment, may have their d level partly filled, and no run started from a Jahn–Teller distortion that alternates from ion to ion. So r²SCAN+U could have missed a gap that needs such a distortion, or an order of the orbitals or charges.", "Occupations of the d shells' natural orbitals, out of 1 for each spin, with U = 2.4 eV on Ni: Ni1, majority 0.99 × 3, 0.85 × 2 and minority 1.00 × 2, 0.99, 0.24 × 2; Ni2, majority 0.99 × 2, 0.98, 0.96, 0.74 and minority 1.00, 0.99 × 2, 0.30, 0.20.", "The electrons with a U may settle in several states, and this is the lowest that a search found in this cell.", "The crystal comes out as a metal with its U, which suits insulators: a U favours moments, and an order of charges or orbitals that would open a gap can be missed."]}, "run_times": {"relaxation_and_ground_state": ["The learned potential PET-OMat, first guess at the structure, which DFT may not use (40 atoms): 13 s on 4 vCPUs (AMD EPYC).", "r²SCAN+U single point, 19 runs (40 atoms): from 15 s (4×4×4 k-mesh, light settings) to 57 s (3×3×3 k-mesh, spin-polarised) on 4 vCPUs (AMD EPYC), summing to 11 min.", "r²SCAN+U single point, 13 runs (spin-polarised): from 12 s (40 atoms, 4×4×4 k-mesh, light settings) to 5.6 min (160 atoms, 4×4×4 k-mesh) on 16 vCPUs (AMD EPYC), summing to 13 min.", "r²SCAN+U search for the lowest filling of the orbitals, 2 runs (40 atoms, 2×2×2 k-mesh, spin-polarised, light settings): 38 to 43 s each on 4 vCPUs (AMD EPYC).", "r²SCAN+U search for the lowest filling of the orbitals (40 atoms, 2×2×2 k-mesh, spin-polarised, light settings): 75 s on 16 vCPUs (AMD EPYC).", "r²SCAN+U relaxation, 3 runs (spin-polarised): from 42 s (40 atoms, 5×5×5 k-mesh, 6 steps) to 5.0 min (160 atoms, 3×3×3 k-mesh, 7 steps) on 16 vCPUs (AMD EPYC), summing to 6.8 min.", "r²SCAN+U single point (40 atoms, 4×4×4 k-mesh, spin-polarised, light settings): 43 s on 16 vCPUs (AMD EPYC).", "r²SCAN+U single point with band energies, 2 runs (40 atoms, 256 k-points, spin-polarised): 37 s (bands at 19 k-points) and 45 s (bands at 43 k-points) on 16 vCPUs (AMD EPYC).", "Together these used 7.1 vCPU-hours."]}}